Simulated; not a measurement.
{"subject": "A step of wet etching: the Ge–Si bond of Ge(OSiH₃)₂(SiH₃)–SiH₃, attacked in water by HO₂⁻, as an oxidant, with 3 further water molecules", "context": "The cluster is a free molecule that stands for one site of SiGe under its native oxide, with no lattice to hold it. The etchant is met in the SC-1 clean. Clusters and etchants are crossed systematically, so this needn't be a workable etch, and one step's rate isn't a film's etch rate.", "cluster_smiles": "[SiH3][O][Ge:1]([SiH3])([O][SiH3])[SiH3:2]", "etchant_smiles": "[O-:3][OH:4]", "numbered_atoms": "1 is the centre, 2 leaves it, and 3 or an atom like it attacks, and parts from 4. Protons on N, O, S and halogens are free to move, so the names are of the starting forms.", "total_charge": -1, "method": {"search": "A learned potential (OrbMol-v2), with a correction for the solvent that we fitted to DFT, searched at random for the complexes, intermediates and saddles, with protons passing directly or by way of the other molecules. It kept only paths on which the named etchant breaks the named bond, though a water may bind the centre too, and which leave the cluster's other bonds whole. So an attack by another of the molecules, on another bond or on a capping group may be faster. Most of that search ran on a quicker network that we taught to copy the potential, which then refined the lowest. All structures are closed shells, so no path by way of radicals, or of the solid's own electrons and holes, was searched.", "structures_and_vibrations": "B3LYP-D4 in PySCF, in a C-PCM continuum of water with SMD's radii (but at least 2 Å for metals), then converged the lowest candidates, followed each saddle downhill to both its ends by relaxations in short steps, and gave the vibrations, by differences of its forces. Its basis is def2-SVP on H to F, and def2-TZVP on heavier atoms without the main groups' f functions, with diffuse functions on N, chalcogens and halogens. Every structure, vibration and energy here is from DFT or beyond. ", "energies": "Final energies are single points by PySCF, in the def2-TZVPD basis with density fitting, in SMD's continuum of water at 25 °C, with SMD18's radii for Br and I and at least 2 Å for each metal. Elements past Kr have def2's scalar-relativistic core potentials, and there is no other relativity, no spin–orbit coupling and no counterpoise correction. The second continuum is C-PCM, with 1.2 times the van der Waals radii (1.32 Å for H, and at least 2.4 Å for metals) and no surface tensions. The values in a vacuum are on the same structures. There most ions with two or more negative charges don't bind their last electrons, which only the basis holds in. CCSD(T) is a composite estimate of its basis limit in a vacuum, with ωB97M-V's solvation energy added: Hartree–Fock in quadruple zeta, MP2's correlation extrapolated from triple and quadruple zeta (both by PySCF), and Psi4's DLPNO-CCSD(T) less its local MP2 in triple zeta, with its normal cut-offs, but for a tight one on pairs and looser ones on triples. The bases are jun-cc-pV(n+d)Z for H, B to F and Al to Cl, cc-pwCVnZ for the d block, and aug-cc-pwCVnZ less its highest diffuse shell for the heavier p block, with core potentials from Cu on. The d block's outer cores and the heavier p block's d shells are correlated, and other cores are frozen. On 14 small reactions of ours, the local approximation was 0.014 eV (0.6% of their mean size) from canonical CCSD(T) on average, and at most 0.04 eV (3%), and bound every complex a little too weakly.", "charges_and_bond_orders": "Charges, Wiberg's bond orders (both in intrinsic atomic orbitals) and frontier levels are ωB97M-V's in SMD. Atoms are numbered by their lines in that point's own structure, and angles are in degrees.", "free_energies": "A free energy adds to each method's energy the zero-point and thermal terms of a rigid rotor and harmonic oscillator, with Grimme's free-rotor entropy for soft modes, at 1 mol/L. Each state is the lowest arrangement that was found for it, with no symmetry number or entropy of conformers, so values are for one bond. Changes of conformer and of hydrogen bonds, the moves of protons away from an intermediate's centre or within the reactants' and products' complexes, and a metal's uptake of water are all taken to be fast.", "barriers_and_rates": "The barrier is the largest rise in free energy along the path, from the separate reactants, their complex, or any intermediate that is reached before that rise's top. B3LYP-D4, with estimated thermal terms, judges which minima off the path are so reached. But where such a minimum seemed deep enough to raise the barrier, and its way in lay within about 30 kJ/mol of that top, ωB97M-V at 25 °C settles it for all methods. Every method's barrier is along the path that is lowest by ωB97M-V, which needn't be its own lowest. Rates are Eyring's, with no tunnelling or recrossing. The continuum is that of pure water at 25 °C at every temperature, which is a rough stand-in for a hot or concentrated bath, and its own entropy is counted in the energy. Bringing molecules together costs a gas's entropy here, so a barrier from the separate reactants probably grows too fast with temperature, by roughly 15 kJ/mol in 100 K, and these rates give no reliable activation energy."}, "known_errors": "These calculations missed their check against measurements, in every method. On 31 measured rates of molecules in water, ωB97M-V's barriers are 13 kJ/mol (17%) off on average, which is over a hundredfold in rate. It orders 49 of 53 clearly different pairs of molecules' rates rightly, but its differences are about as far off as the measured ones are large. Against 19 etch rates of Si, Ge and their compounds, each taken as one site's barrier, it's 27 kJ/mol (30%) off, and orders only 16 of 21 clear pairs rightly, so it doesn't predict selectivities. Its 22 activation energies are 30 kJ/mol (51%) too low on average. No molecule tested an oxidation, fluoride's attack on Si, or any bond of Si or Ge but Si–O, and nothing tested HfO₂, ZrO₂, a low-k film or any III–V compound but AlN. For bonds of Ge, ωB97M-V rightly makes SiGe slower than Si in TMAH, but with a barrier 40 kJ/mol (46%) too high. That of Ge in H₂O₂ is 57 (83%) too high, which wrongly makes it slower than Si there, though it really etches far faster. In our oxidations by peroxides, ωB97M-V is on average 14 kJ/mol (about 12% of the barrier) above CCSD(T) at 100 highest saddles whose O–O is over 1.7 Å, by up to 49, but on average level with it at 292 shorter ones. So a barrier with a long O–O is probably too high, and its choice between two mechanisms with unlike O–O lengths is unreliable. The products' complex is the lowest oxidised form that was found, which may lie further steps beyond the last saddle. In our own tests, three new searches in place of the one, with an earlier and less thorough way of following them up, moved 102 barriers by 4 kJ/mol (6%) on average, 13 of them by over 10, and by at most 26. Converging and vibrating the structures again in a triple-zeta basis on every atom moved 21 smaller cases' barriers by 1.2 kJ/mol (1.4%) on average, and by at most 4. The forces leave out the grid's response. Adding it, on a finer grid, moved 34 structures' free energies by 0.3 kJ/mol on average (0.4% of a typical barrier), and by at most 3.", "separate_reactants": {"about": "The zero of every level is the cluster alone at 1 mol/L, and the etchant together with its waters at 1 mol/L, each in the continuum. The etchant's waters are arranged as in a further search, for forms with fewer hydrogen bonds, whose softer vibrations lower the free energy. ", "cluster": {"centre": "Ge3", "centre's_charge": 0.85, "centre's_neighbours": [{"atoms": "Ge3–Si5", "group": "SiH₃, which leaves", "length_ang": 2.408, "bond_order": 0.93, "charge": 0.42}, {"atoms": "Ge3–O2", "group": "O(Si)", "length_ang": 1.819, "bond_order": 0.71, "charge": -0.98, "hydrogen_bonds_accepted": 0, "angle_from_the_leaving_atom": 110}, {"atoms": "Ge3–Si4", "group": "SiH₃", "length_ang": 2.4, "bond_order": 0.94, "charge": 0.45, "angle_from_the_leaving_atom": 126}, {"atoms": "Ge3–O6", "group": "O(Si)", "length_ang": 1.822, "bond_order": 0.7, "charge": -0.98, "hydrogen_bonds_accepted": 0, "angle_from_the_leaving_atom": 106}], "highest_filled_eV": -9.34, "lowest_empty_eV": 0.742}, "etchant_with_its_waters": {"molecules": "HO₂⁻ + 3 H₂O", "highest_filled_eV": -8.871, "imaginary_modes_counted_as_real_per_cm": ["54i"]}}, "mechanism": "oxidation in several steps", "lowest_path_found": [{"point": "the reactants' complex", "molecules": "GeSi₄H₁₂O₂ + HO₂⁻ + 3 H₂O", "free_energy_at_25_C_kJ_per_mol": {"ωB97M-V": 29.8, "PBE0-D3(BJ)": 33.6, "r²SCAN-D4": 28.8, "LC-ωPBE-D3(BJ)": 34.1, "ωB97M-V in C-PCM": 30.4}, "energy_without_thermal_terms_by_ωB97M-V_kJ_per_mol": -45.7, "centre": "Ge3", "centre's_charge": 0.82, "centre's_neighbours": [{"atoms": "Ge3–Si7", "group": "SiH₃, which leaves", "length_ang": 2.393, "bond_order": 0.94, "charge": 0.45}, {"atoms": "Ge3–O2", "group": "O(Si)", "length_ang": 1.839, "bond_order": 0.67, "charge": -0.95, "hydrogen_bonds_accepted": 1, "angle_from_the_leaving_atom": 111}, {"atoms": "Ge3–Si4", "group": "SiH₃", "length_ang": 2.398, "bond_order": 0.94, "charge": 0.44, "angle_from_the_leaving_atom": 128}, {"atoms": "Ge3–O5", "group": "O(Si)", "length_ang": 1.85, "bond_order": 0.65, "charge": -0.99, "hydrogen_bonds_accepted": 0, "angle_from_the_leaving_atom": 104}]}, {"point": "saddle 1", "what": "Between the two ends of its descents, Si7–O8 forms.", "unstable_mode_per_cm": "65i", "that_mode_mostly_changes": ["Si7–O8"], "free_energy_at_25_C_kJ_per_mol": {"ωB97M-V": 32.1, "PBE0-D3(BJ)": 40.8, "r²SCAN-D4": 31.6, "LC-ωPBE-D3(BJ)": 40.4, "ωB97M-V in C-PCM": 28.6}, "energy_without_thermal_terms_by_ωB97M-V_kJ_per_mol": -44.9, "centre": "Ge3", "centre's_charge": 0.81, "centre's_neighbours": [{"atoms": "Ge3–Si7", "group": "SiH₃, which leaves", "length_ang": 2.399, "bond_order": 0.93, "charge": 0.48}, {"atoms": "Ge3–O2", "group": "O(Si)", "length_ang": 1.841, "bond_order": 0.68, "charge": -0.99, "hydrogen_bonds_accepted": 0, "angle_from_the_leaving_atom": 105}, {"atoms": "Ge3–Si4", "group": "SiH₃", "length_ang": 2.401, "bond_order": 0.94, "charge": 0.44, "angle_from_the_leaving_atom": 126}, {"atoms": "Ge3–O5", "group": "O(Si)", "length_ang": 1.843, "bond_order": 0.67, "charge": -0.95, "hydrogen_bonds_accepted": 1, "angle_from_the_leaving_atom": 110}], "other_changing_bonds": [{"atoms": "Si7–O8", "length_ang": 2.456, "bond_order": 0.13}]}, {"point": "intermediate 1", "what": "an intermediate with the bond whole", "molecules": "GeSi₄H₁₃O₄⁻ + 3 H₂O", "free_energy_at_25_C_kJ_per_mol": {"ωB97M-V": -6.0, "PBE0-D3(BJ)": 0.6, "r²SCAN-D4": -4.4, "LC-ωPBE-D3(BJ)": 18.8, "ωB97M-V in C-PCM": -13.2}, "energy_without_thermal_terms_by_ωB97M-V_kJ_per_mol": -82.6, "centre": "Ge3", "centre's_charge": 0.59, "centre's_neighbours": [{"atoms": "Ge3–Si7", "group": "SiH₃(O), which leaves", "length_ang": 2.799, "bond_order": 0.47, "charge": 0.8}, {"atoms": "Ge3–O2", "group": "O(Si)", "length_ang": 1.906, "bond_order": 0.63, "charge": -0.99, "hydrogen_bonds_accepted": 0, "angle_from_the_leaving_atom": 108}, {"atoms": "Ge3–Si4", "group": "SiH₃", "length_ang": 2.468, "bond_order": 0.94, "charge": 0.34, "angle_from_the_leaving_atom": 142}, {"atoms": "Ge3–O5", "group": "O(Si)", "length_ang": 1.9, "bond_order": 0.64, "charge": -1.0, "hydrogen_bonds_accepted": 0, "angle_from_the_leaving_atom": 110}]}, {"point": "held point 1", "what": "No lower saddle was found for this part, in which Ge3–Si7 breaks. In its place this is the structure relaxed with Ge3–Si7 held apart, from which DFT falls to the bonded side when it's let go.", "force_left_on_that_bond_eV_per_ang": 0.12, "free_energy_at_25_C_kJ_per_mol": {"ωB97M-V": -1.4, "PBE0-D3(BJ)": 16.4, "r²SCAN-D4": 10.7, "LC-ωPBE-D3(BJ)": 34.6, "ωB97M-V in C-PCM": -5.5}, "energy_without_thermal_terms_by_ωB97M-V_kJ_per_mol": -73.9, "centre": "Ge3", "centre's_charge": 0.4, "centre's_neighbours": [{"atoms": "Ge3–Si7", "group": "SiH₃(O), which leaves", "length_ang": 3.906, "bond_order": 0.05, "charge": 0.98}, {"atoms": "Ge3–O2", "group": "O(Si)", "length_ang": 1.934, "bond_order": 0.62, "charge": -1.0, "hydrogen_bonds_accepted": 0, "angle_from_the_leaving_atom": 93}, {"atoms": "Ge3–Si4", "group": "SiH₃", "length_ang": 2.506, "bond_order": 0.95, "charge": 0.3, "angle_from_the_leaving_atom": 174}, {"atoms": "Ge3–O5", "group": "O(Si)", "length_ang": 1.93, "bond_order": 0.63, "charge": -1.01, "hydrogen_bonds_accepted": 0, "angle_from_the_leaving_atom": 84}]}, {"point": "intermediate 2", "what": "an intermediate with the bond broken and nothing in its place", "molecules": "GeSi₃H₉O₂⁻ + SiH₄O₂ + 3 H₂O", "free_energy_at_25_C_kJ_per_mol": {"ωB97M-V": -17.4, "PBE0-D3(BJ)": -4.8, "r²SCAN-D4": -10.5, "LC-ωPBE-D3(BJ)": 17.7, "ωB97M-V in C-PCM": -28.0}, "energy_without_thermal_terms_by_ωB97M-V_kJ_per_mol": -100.5, "centre": "Ge3", "centre's_charge": 0.42, "centre's_neighbours": [{"atoms": "Ge3–Si7", "group": "SiH₃(O), which leaves", "length_ang": 5.279, "bond_order": 0, "charge": 1.01}, {"atoms": "Ge3–O2", "group": "O(Si)", "length_ang": 1.945, "bond_order": 0.62, "charge": -0.96, "hydrogen_bonds_accepted": 1, "angle_from_the_leaving_atom": 49}, {"atoms": "Ge3–Si4", "group": "SiH₃", "length_ang": 2.546, "bond_order": 0.94, "charge": 0.24, "angle_from_the_leaving_atom": 112}, {"atoms": "Ge3–O5", "group": "O(Si)", "length_ang": 1.948, "bond_order": 0.61, "charge": -0.96, "hydrogen_bonds_accepted": 1, "angle_from_the_leaving_atom": 47}], "imaginary_modes_counted_as_real_per_cm": ["8i"]}, {"point": "saddle 2", "what": "Between the two ends of its descents, Ge3–O8 forms, O8–O9 breaks and H28 moves from O11 to O9.", "unstable_mode_per_cm": "266i", "that_mode_mostly_changes": ["O8–O9", "Ge3–O8"], "free_energy_at_25_C_kJ_per_mol": {"ωB97M-V": 20.7, "PBE0-D3(BJ)": 22.4, "r²SCAN-D4": -7.1, "LC-ωPBE-D3(BJ)": 62.6, "ωB97M-V in C-PCM": 7.3}, "energy_without_thermal_terms_by_ωB97M-V_kJ_per_mol": -60.2, "centre": "Ge3", "centre's_charge": 0.59, "centre's_neighbours": [{"atoms": "Ge3–Si7", "group": "SiH₃(O), which leaves", "length_ang": 2.979, "bond_order": 0.24, "charge": 0.9}, {"atoms": "Ge3–O2", "group": "O(Si)", "length_ang": 1.913, "bond_order": 0.61, "charge": -0.97, "hydrogen_bonds_accepted": 1, "angle_from_the_leaving_atom": 104}, {"atoms": "Ge3–Si4", "group": "SiH₃", "length_ang": 2.505, "bond_order": 0.89, "charge": 0.27, "angle_from_the_leaving_atom": 133}, {"atoms": "Ge3–O5", "group": "O(Si)", "length_ang": 1.898, "bond_order": 0.65, "charge": -0.96, "hydrogen_bonds_accepted": 1, "angle_from_the_leaving_atom": 118}, {"atoms": "Ge3–O8", "group": "O(O)(Si)", "length_ang": 2.555, "bond_order": 0.16, "charge": -0.57, "hydrogen_bonds_accepted": 0, "angle_from_the_leaving_atom": 35}], "other_changing_bonds": [{"atoms": "O8–O9", "length_ang": 1.575, "bond_order": 0.88}, {"atoms": "O9–H28", "length_ang": 1.923, "bond_order": 0.06}], "other_imaginary_modes_counted_as_real_per_cm": ["10i"]}, {"point": "the products' complex", "molecules": "GeSi₄H₁₃O₄⁻ + 3 H₂O", "free_energy_at_25_C_kJ_per_mol": {"ωB97M-V": -452.4, "PBE0-D3(BJ)": -424.3, "r²SCAN-D4": -445.1, "LC-ωPBE-D3(BJ)": -438.0, "ωB97M-V in C-PCM": -455.9}, "energy_without_thermal_terms_by_ωB97M-V_kJ_per_mol": -543.0, "centre": "Ge3", "centre's_charge": 1.29, "centre's_neighbours": [{"atoms": "Ge3–Si7", "group": "SiH₃(O), which leaves", "length_ang": 3.277, "bond_order": 0, "charge": 1.0}, {"atoms": "Ge3–O2", "group": "O(Si)", "length_ang": 1.822, "bond_order": 0.67, "charge": -0.97, "hydrogen_bonds_accepted": 0}, {"atoms": "Ge3–Si4", "group": "SiH₃", "length_ang": 2.389, "bond_order": 0.9, "charge": 0.41}, {"atoms": "Ge3–O5", "group": "O(Si)", "length_ang": 1.951, "bond_order": 0.49, "charge": -1.01, "hydrogen_bonds_accepted": 1}, {"atoms": "Ge3–O8", "group": "O(Si)", "length_ang": 1.991, "bond_order": 0.45, "charge": -1.01, "hydrogen_bonds_accepted": 1}, {"atoms": "Ge3–O9", "group": "OH", "length_ang": 1.831, "bond_order": 0.69, "charge": -0.84, "hydrogen_bonds_accepted": 1}]}], "barrier": {"at_25_C_kJ_per_mol": {"ωB97M-V": 38.1, "PBE0-D3(BJ)": 40.8, "r²SCAN-D4": 31.6, "LC-ωPBE-D3(BJ)": 62.6, "ωB97M-V in C-PCM": 35.3}, "range_over_the_methods_kJ_per_mol": 31.0, "that_range_as_percent_of_ωB97M-V's_barrier": 81, "by_ωB97M-V_it_runs": "from intermediate 2 to saddle 2", "its_parts_by_ωB97M-V_kJ_per_mol": {"energy_in_a_vacuum": 44.7, "the_continuum": -4.4, "zero_point_energy": -3.7, "thermal_enthalpy": -0.6, "minus_T_times_entropy": 2.1}, "the_same_rise_by_the_structures'_B3LYP-D4_kJ_per_mol": 29.2}, "rates": [{"celsius": 25, "barrier_by_ωB97M-V_kJ_per_mol": 38.1, "log10_of_the_rate_per_second_with_1_mol_per_L_of_etchant": {"ωB97M-V": 6.1, "PBE0-D3(BJ)": 5.6, "r²SCAN-D4": 7.3, "LC-ωPBE-D3(BJ)": 1.8, "ωB97M-V in C-PCM": 6.6}}, {"celsius": 80, "barrier_by_ωB97M-V_kJ_per_mol": 43.9, "log10_of_the_rate_per_second_with_1_mol_per_L_of_etchant": {"ωB97M-V": 6.4, "PBE0-D3(BJ)": 5.1, "r²SCAN-D4": 6.5, "LC-ωPBE-D3(BJ)": 1.8, "ωB97M-V in C-PCM": 6.7}}], "another_path": {"mechanism": "oxidation in several steps", "points": ["the reactants' complex", {"point": "held point 2", "what": "No lower saddle was found for this part, in which Ge3–O8 forms. In its place this is the structure relaxed with Ge3–O8 held apart, from which DFT falls to the bonded side when it's let go.", "force_left_on_that_bond_eV_per_ang": 0.03, "free_energy_at_25_C_kJ_per_mol": {"ωB97M-V": 32.3, "PBE0-D3(BJ)": 37.3, "r²SCAN-D4": 31.0, "LC-ωPBE-D3(BJ)": 36.8, "ωB97M-V in C-PCM": 34.4}, "energy_without_thermal_terms_by_ωB97M-V_kJ_per_mol": -40.1, "centre": "Ge3", "centre's_charge": 0.83, "centre's_neighbours": [{"atoms": "Ge3–Si7", "group": "SiH₃, which leaves", "length_ang": 2.403, "bond_order": 0.93, "charge": 0.44}, {"atoms": "Ge3–O2", "group": "O(Si)", "length_ang": 1.838, "bond_order": 0.68, "charge": -0.96, "hydrogen_bonds_accepted": 1, "angle_from_the_leaving_atom": 105}, {"atoms": "Ge3–Si4", "group": "SiH₃", "length_ang": 2.401, "bond_order": 0.94, "charge": 0.45, "angle_from_the_leaving_atom": 129}, {"atoms": "Ge3–O5", "group": "O(Si)", "length_ang": 1.827, "bond_order": 0.7, "charge": -0.98, "hydrogen_bonds_accepted": 0, "angle_from_the_leaving_atom": 108}, {"atoms": "Ge3–O8", "group": "O(O)", "length_ang": 3.459, "bond_order": 0, "charge": -0.55, "hydrogen_bonds_accepted": 3, "angle_from_the_leaving_atom": 95}]}, {"point": "intermediate 3", "what": "an adduct", "molecules": "GeSi₄H₁₃O₄⁻ + 3 H₂O", "free_energy_at_25_C_kJ_per_mol": {"ωB97M-V": 5.4, "PBE0-D3(BJ)": 13.7, "r²SCAN-D4": 1.4, "LC-ωPBE-D3(BJ)": 16.2, "ωB97M-V in C-PCM": -2.9}, "energy_without_thermal_terms_by_ωB97M-V_kJ_per_mol": -75.7, "centre": "Ge3", "centre's_charge": 0.85, "centre's_neighbours": [{"atoms": "Ge3–Si7", "group": "SiH₃, which leaves", "length_ang": 2.398, "bond_order": 0.92, "charge": 0.41}, {"atoms": "Ge3–O2", "group": "O(Si)", "length_ang": 1.979, "bond_order": 0.46, "charge": -1.02, "hydrogen_bonds_accepted": 0, "angle_from_the_leaving_atom": 88}, {"atoms": "Ge3–Si4", "group": "SiH₃", "length_ang": 2.403, "bond_order": 0.92, "charge": 0.41, "angle_from_the_leaving_atom": 132}, {"atoms": "Ge3–O5", "group": "O(Si)", "length_ang": 1.857, "bond_order": 0.65, "charge": -0.95, "hydrogen_bonds_accepted": 1, "angle_from_the_leaving_atom": 114}, {"atoms": "Ge3–O8", "group": "O(O)", "length_ang": 2.059, "bond_order": 0.41, "charge": -0.5, "hydrogen_bonds_accepted": 2, "angle_from_the_leaving_atom": 88}], "imaginary_modes_counted_as_real_per_cm": ["44i"]}, {"point": "saddle 3", "what": "Between the two ends of its descents, Si7–O9 forms and Ge3–O9 breaks.", "unstable_mode_per_cm": "56i", "that_mode_mostly_changes": ["Si7–O9"], "free_energy_at_25_C_kJ_per_mol": {"ωB97M-V": 31.6, "PBE0-D3(BJ)": 37.1, "r²SCAN-D4": 31.2, "LC-ωPBE-D3(BJ)": 40.5, "ωB97M-V in C-PCM": 23.0}, "energy_without_thermal_terms_by_ωB97M-V_kJ_per_mol": -50.2, "centre": "Ge3", "centre's_charge": 0.82, "centre's_neighbours": [{"atoms": "Ge3–Si7", "group": "SiH₃(O), which leaves", "length_ang": 2.379, "bond_order": 0.92, "charge": 0.48}, {"atoms": "Ge3–O2", "group": "O(Si)", "length_ang": 1.845, "bond_order": 0.67, "charge": -0.97, "hydrogen_bonds_accepted": 1, "angle_from_the_leaving_atom": 108}, {"atoms": "Ge3–Si4", "group": "SiH₃", "length_ang": 2.395, "bond_order": 0.94, "charge": 0.44, "angle_from_the_leaving_atom": 127}, {"atoms": "Ge3–O5", "group": "O(Si)", "length_ang": 1.845, "bond_order": 0.66, "charge": -0.98, "hydrogen_bonds_accepted": 0, "angle_from_the_leaving_atom": 111}, {"atoms": "Ge3–O9", "group": "O(O)(Si)", "length_ang": 2.8, "bond_order": 0.08, "charge": -0.54, "hydrogen_bonds_accepted": 2, "angle_from_the_leaving_atom": 56}], "other_changing_bonds": [{"atoms": "Si7–O9", "length_ang": 2.443, "bond_order": 0.12}]}, "intermediate 1", "held point 1", "intermediate 2", "saddle 2", "the products' complex"], "barrier_at_25_C_kJ_per_mol": {"ωB97M-V": 38.1, "PBE0-D3(BJ)": 37.3, "r²SCAN-D4": 31.2, "LC-ωPBE-D3(BJ)": 62.6, "ωB97M-V in C-PCM": 35.3}}, "other_minima": [{"point": "intermediate 4", "what": "an adduct", "molecules": "GeSi₄H₁₃O₃⁻ + H₂O₂ + 2 H₂O", "free_energy_at_25_C_kJ_per_mol": {"ωB97M-V": 18.4, "PBE0-D3(BJ)": 20.3, "r²SCAN-D4": 13.9, "LC-ωPBE-D3(BJ)": 24.8, "ωB97M-V in C-PCM": 10.2}, "energy_without_thermal_terms_by_ωB97M-V_kJ_per_mol": -63.6, "centre": "Ge3", "centre's_charge": 0.86, "centre's_neighbours": [{"atoms": "Ge3–Si7", "group": "SiH₃, which leaves", "length_ang": 2.393, "bond_order": 0.93, "charge": 0.41}, {"atoms": "Ge3–O2", "group": "O(Si)", "length_ang": 2.029, "bond_order": 0.43, "charge": -1.01, "hydrogen_bonds_accepted": 1, "angle_from_the_leaving_atom": 87}, {"atoms": "Ge3–Si4", "group": "SiH₃", "length_ang": 2.392, "bond_order": 0.93, "charge": 0.41, "angle_from_the_leaving_atom": 134}, {"atoms": "Ge3–O5", "group": "O(Si)", "length_ang": 2.083, "bond_order": 0.39, "charge": -1.02, "hydrogen_bonds_accepted": 1, "angle_from_the_leaving_atom": 94}, {"atoms": "Ge3–O11", "group": "OH", "length_ang": 1.837, "bond_order": 0.7, "charge": -0.83, "hydrogen_bonds_accepted": 1, "angle_from_the_leaving_atom": 114}]}], "net_reaction": {"about": "That bond's reaction with the neutral reagent, between separate molecules in the continuum with no explicit water, each at 1 mol/L but for water, which is pure. The path's own products may differ from these, as by taking up water. Against eight measured equilibria, ωB97M-V's net reactions are 28 kJ/mol (109%) too favourable for the four in which HF replaces a borate's OH, and 6 (47%) off on average for the rest.", "smiles": "OO + [SiH3][O][Ge]([SiH3])([SiH3])[O][SiH3] >> O + [SiH3][O][Ge]([SiH3])([O][SiH3])[O][SiH3]", "free_energy_at_25_C_kJ_per_mol": {"ωB97M-V": -456.5, "PBE0-D3(BJ)": -434.2, "r²SCAN-D4": -447.4, "LC-ωPBE-D3(BJ)": -450.6, "CCSD(T)": -465.0, "ωB97M-V in C-PCM": -457.9}, "energy_without_thermal_terms_by_ωB97M-V_kJ_per_mol": -473.7}, "other_saddles_or_held_points": {"about": "These are the structures' own B3LYP-D4 energies, with no thermal terms, above the reactants' complex. None is on the paths above.", "list": [{"between": ["the products' complex", "intermediate 1"], "is_a_saddle": true, "energy_kJ_per_mol": -14.2, "changing_bonds_ang": ["Ge–Si 2.87", "Ge–O 2.55", "O–O 1.58", "O–H 1.80"]}, {"between": ["the products' complex", "an intermediate with the bond broken and nothing in its place"], "is_a_saddle": true, "energy_kJ_per_mol": -12.2, "changing_bonds_ang": ["Ge–O 2.57", "O–O 1.60"]}, {"between": ["the reactants' complex", "intermediate 4"], "is_a_saddle": true, "energy_kJ_per_mol": 14.8, "changing_bonds_ang": ["Ge–O 2.40", "O–H 1.24", "O–H 1.18"]}, {"between": ["an intermediate with the bond whole", "an intermediate with the bond broken and nothing in its place"], "is_a_saddle": true, "energy_kJ_per_mol": 16.7, "changing_bonds_ang": ["Ge–Si 2.60"]}, {"between": ["the reactants' complex", "an intermediate with the bond whole"], "is_a_saddle": true, "energy_kJ_per_mol": 26.4, "changing_bonds_ang": ["Si–O 2.11", "O–H 1.21", "O–H 1.21"]}]}, "starts_in_the_search": 8360, "series": ["Ge–SiH₃, with SiH₃ or OSiH₃ on the centre, in which what changes is the number of OSiH₃ groups on the centre", "Ge(OSiH₃)₂(SiH₃)–SiH₃ with each etchant"], "structures_ang": {"the separate cluster": ["Si -0.005 -1.655 -2.049", "O -0.300 -0.248 -1.256", "Ge 0.333 0.657 0.190", "Si 0.072 2.978 -0.361", "Si 2.351 -0.391 0.980", "O -0.933 0.296 1.449", "Si -2.214 -0.737 1.462", "H -1.198 -2.535 -1.968", "H 0.291 -1.371 -3.475", "H 1.157 -2.356 -1.442", "H 1.013 3.329 -1.453", "H 0.357 3.797 0.842", "H -1.330 3.180 -0.801", "H 2.025 -1.772 1.409", "H 2.853 0.398 2.132", "H 3.362 -0.408 -0.105", "H -2.766 -0.748 2.838", "H -3.272 -0.299 0.516", "H -1.796 -2.114 1.091"], "the reactants' complex": ["Si -1.458 0.841 -1.951", "O -0.231 0.185 -1.065", "Ge 1.085 0.971 -0.047", "Si 2.338 -0.756 1.046", "O 2.228 1.454 -1.418", "Si 2.469 0.832 -2.916", "Si 0.353 3.058 0.865", "O -1.570 -1.956 1.063", "O -0.677 -2.338 -0.031", "O -0.594 -3.252 3.130", "O -0.842 0.431 1.821", "O -3.948 -1.763 -0.011", "H -2.708 0.896 -1.152", "H -1.103 2.218 -2.378", "H -1.678 -0.012 -3.143", "H 3.618 -0.135 1.474", "H 2.624 -1.820 0.052", "H 1.641 -1.316 2.225", "H 2.694 -0.637 -2.868", "H 1.307 1.089 -3.808", "H 3.668 1.484 -3.501", "H -1.079 3.246 0.529", "H 0.546 3.052 2.334", "H 1.145 4.165 0.268", "H -0.507 -1.477 -0.477", "H -0.962 -2.755 2.333", "H 0.274 -2.854 3.285", "H -1.123 -0.504 1.544", "H -0.471 0.330 2.709", "H -4.012 -0.846 -0.316", "H -3.026 -1.831 0.401"], "saddle 1": ["Si -0.262 -3.810 -0.076", "O -0.879 -2.588 -0.981", "Ge -0.600 -0.770 -0.919", "Si -0.804 -0.057 -3.202", "O 1.181 -0.767 -0.446", "Si 2.546 -1.123 -1.301", "Si -1.934 -0.013 0.927", "O -0.028 1.437 1.469", "O 1.197 0.731 1.843", "O -0.960 1.958 3.930", "O 0.192 2.088 -1.109", "O 0.734 4.019 1.755", "H 1.151 -4.093 -0.440", "H -0.309 -3.483 1.375", "H -1.071 -5.028 -0.326", "H -1.758 1.073 -3.294", "H -1.305 -1.186 -4.029", "H 0.531 0.354 -3.702", "H 2.208 -1.944 -2.491", "H 3.214 0.124 -1.751", "H 3.470 -1.879 -0.421", "H -1.510 -0.570 2.230", "H -2.413 1.385 0.873", "H -3.173 -0.810 0.602", "H 1.330 0.140 1.066", "H -0.631 1.742 3.013", "H -1.249 1.109 4.295", "H -0.539 2.696 -1.288", "H 0.142 1.914 -0.126", "H 0.457 3.070 1.637", "H 1.074 4.281 0.888"], "intermediate 1": ["Si 1.751 -1.715 1.037", "O 2.301 -0.184 1.122", "Ge 1.583 1.462 0.482", "Si 3.632 2.772 0.901", "O 0.675 1.929 2.084", "Si 0.734 1.243 3.562", "Si -0.275 0.882 -1.529", "O -1.368 0.292 -2.793", "O -2.640 0.993 -2.739", "O -1.630 -2.408 -3.062", "O -3.998 -0.470 -0.931", "O -2.309 -2.566 -0.421", "H 2.329 -2.445 -0.125", "H 2.120 -2.455 2.274", "H 0.267 -1.766 0.901", "H 4.209 2.537 2.259", "H 3.380 4.240 0.791", "H 4.712 2.459 -0.083", "H 2.111 1.224 4.132", "H -0.132 2.027 4.484", "H 0.235 -0.161 3.560", "H 0.763 -0.101 -1.926", "H -1.119 0.632 -0.339", "H -0.135 2.295 -1.943", "H -3.168 0.440 -2.093", "H -1.527 -1.423 -3.039", "H -0.764 -2.745 -3.337", "H -4.802 -0.871 -1.293", "H -3.416 -1.236 -0.688", "H -1.548 -2.271 0.105", "H -1.973 -2.610 -1.351"], "held point 1": ["Si 2.217 -1.577 0.119", "O 2.649 -0.192 0.852", "Ge 2.419 1.660 0.344", "Si 4.171 2.428 1.964", "O 0.968 1.975 1.577", "Si 0.310 0.988 2.690", "Si -0.440 0.848 -2.191", "O -1.746 0.025 -2.907", "O -2.936 0.847 -2.752", "O -1.862 -2.683 -2.182", "O -3.944 0.025 -0.456", "O -2.238 -1.895 0.429", "H 2.667 -2.733 0.943", "H 0.743 -1.696 -0.059", "H 2.829 -1.718 -1.234", "H 4.063 1.819 3.329", "H 4.141 3.910 2.190", "H 5.571 2.139 1.512", "H 1.283 0.531 3.721", "H -0.777 1.723 3.396", "H -0.303 -0.234 2.096", "H 0.680 -0.074 -2.468", "H -0.714 1.005 -0.749", "H -0.265 2.160 -2.849", "H -3.342 0.491 -1.898", "H -2.637 -3.154 -2.524", "H -1.931 -1.776 -2.551", "H -4.803 -0.413 -0.548", "H -3.339 -0.666 -0.075", "H -1.409 -1.503 0.745", "H -2.028 -2.261 -0.465"], "intermediate 2": ["Si -1.096 -2.077 -1.374", "O -1.467 -0.908 -0.292", "Ge -1.136 -0.711 1.615", "Si -0.652 -3.156 2.136", "O 0.703 -0.115 1.380", "Si 2.146 -0.883 1.403", "Si 1.548 1.025 -2.586", "O 0.468 2.207 -2.042", "O 1.236 3.185 -1.284", "O 0.593 2.572 1.153", "O -2.187 2.810 1.258", "O -2.145 1.566 -1.176", "H -1.663 -3.392 -0.965", "H 0.372 -2.252 -1.532", "H -1.666 -1.712 -2.698", "H 0.349 -3.944 1.348", "H -0.216 -3.281 3.563", "H -1.926 -3.939 2.055", "H 2.315 -1.808 0.252", "H 3.234 0.130 1.353", "H 2.312 -1.686 2.647", "H 2.197 0.363 -1.436", "H 0.666 0.104 -3.332", "H 2.565 1.646 -3.464", "H 0.676 1.586 1.247", "H -0.375 2.740 1.246", "H -2.351 2.074 1.871", "H -2.251 2.384 0.363", "H 0.981 2.950 -0.325", "H -1.280 1.888 -1.502", "H -1.948 0.640 -0.882"], "saddle 2": ["Si -2.707 0.066 1.025", "O -1.106 -0.080 0.729", "Ge -0.113 -1.229 -0.435", "Si -1.022 -3.410 0.398", "O 1.489 -1.116 0.577", "Si 1.855 -1.748 2.046", "Si -0.201 0.152 -3.072", "O 0.751 0.758 -1.788", "O 1.442 2.126 -2.148", "O 0.389 2.096 1.493", "O 2.816 1.304 0.240", "O -0.294 3.614 -0.669", "H -3.489 0.242 -0.229", "H -2.926 1.254 1.890", "H -3.239 -1.138 1.721", "H -1.131 -3.586 1.878", "H -0.210 -4.552 -0.117", "H -2.398 -3.590 -0.154", "H 3.188 -1.237 2.458", "H 0.859 -1.363 3.081", "H 1.907 -3.234 1.994", "H -1.660 0.087 -2.806", "H -0.025 1.198 -4.119", "H 0.271 -1.117 -3.679", "H 0.807 2.734 -1.679", "H -0.126 1.285 1.263", "H 1.297 1.894 1.176", "H 2.512 1.663 -0.619", "H 2.405 0.409 0.276", "H -0.124 3.108 0.168", "H -1.213 3.412 -0.902"], "the products' complex": ["Si -2.368 1.961 1.320", "O -1.003 1.750 0.435", "Ge -0.032 0.258 0.047", "Si 1.903 0.418 -1.344", "O 0.961 0.380 1.722", "Si 1.504 1.732 2.457", "Si -1.946 0.975 -2.515", "O -1.130 -0.078 -1.579", "O -0.806 -1.250 0.740", "O 2.725 -1.760 1.620", "O -0.479 -2.622 -2.435", "O 0.860 -3.312 0.084", "H -2.133 1.686 2.761", "H -3.461 1.067 0.859", "H -2.797 3.372 1.163", "H 3.082 0.915 -0.594", "H 2.195 -0.931 -1.887", "H 1.606 1.340 -2.468", "H 1.930 2.769 1.476", "H 0.481 2.351 3.343", "H 2.683 1.387 3.298", "H -3.232 1.413 -1.906", "H -1.157 2.205 -2.808", "H -2.266 0.324 -3.816", "H -1.524 -1.500 0.136", "H 2.118 -0.990 1.716", "H 0.014 -2.961 -1.662", "H -0.735 -1.707 -2.167", "H 2.202 -2.399 1.095", "H 0.218 -2.640 0.427", "H 0.589 -4.153 0.482"], "held point 2": ["Si 2.316 -0.120 -1.517", "O 0.863 -0.537 -0.852", "Ge 0.388 -0.787 0.905", "Si 0.273 1.351 1.993", "O 1.939 -1.488 1.571", "Si 2.777 -2.893 1.416", "Si -1.248 -2.545 0.851", "O -1.522 1.480 -0.877", "O -1.421 0.523 -1.982", "O -3.033 0.151 0.803", "O -3.499 3.033 -1.657", "O 0.354 3.180 -1.583", "H 2.929 1.014 -0.781", "H 2.068 0.268 -2.925", "H 3.257 -1.267 -1.482", "H 0.858 1.177 3.347", "H 1.106 2.303 1.220", "H -1.115 1.844 2.114", "H 2.483 -3.799 2.556", "H 4.228 -2.579 1.411", "H 2.426 -3.592 0.153", "H -0.470 -3.813 0.824", "H -2.070 -2.451 -0.376", "H -2.081 -2.518 2.075", "H -0.608 0.033 -1.730", "H -2.453 0.669 0.159", "H -3.625 -0.367 0.240", "H -2.729 2.444 -1.375", "H -3.116 3.649 -2.298", "H 1.072 3.106 -0.939", "H -0.347 2.528 -1.265"], "intermediate 3": ["Si -3.776 -0.191 -0.189", "O -2.239 -0.103 -0.690", "Ge -0.426 0.321 -0.021", "Si -1.116 1.119 2.138", "O -0.053 -1.498 -0.058", "Si -1.028 -2.681 -0.665", "Si -0.019 1.446 -2.099", "O 1.541 0.671 0.473", "O 1.848 0.251 1.830", "O 3.459 -0.487 -1.021", "O 2.379 -2.301 0.888", "O 2.049 3.331 0.587", "H -4.551 -1.118 -1.062", "H -3.899 -0.692 1.211", "H -4.460 1.135 -0.236", "H -0.218 2.180 2.652", "H -1.179 0.003 3.117", "H -2.484 1.691 2.017", "H -2.280 -2.874 0.106", "H -0.235 -3.934 -0.540", "H -1.355 -2.494 -2.100", "H 1.363 1.966 -2.253", "H -0.968 2.584 -2.220", "H -0.290 0.486 -3.202", "H 2.107 -0.694 1.693", "H 4.298 -0.032 -0.852", "H 2.778 0.022 -0.504", "H 1.480 -2.116 0.524", "H 2.970 -1.902 0.216", "H 2.431 3.555 -0.274", "H 1.871 2.356 0.533"], "saddle 3": ["Si 1.548 -2.279 -1.681", "O 0.521 -1.233 -0.933", "Ge 0.523 -0.627 0.810", "Si -1.145 -1.917 1.947", "O 2.090 -1.420 1.375", "Si 3.653 -0.969 1.564", "Si 0.720 1.744 0.760", "O -2.344 0.966 1.483", "O -1.588 1.126 0.252", "O -2.098 -0.544 -1.741", "O -2.471 3.249 -0.996", "O -2.174 1.742 -3.367", "H 1.076 -2.425 -3.080", "H 2.942 -1.768 -1.694", "H 1.544 -3.614 -1.030", "H -2.415 -1.951 1.189", "H -1.362 -1.405 3.321", "H -0.607 -3.302 2.042", "H 4.489 -2.195 1.616", "H 4.120 -0.120 0.437", "H 3.845 -0.208 2.827", "H 2.160 2.023 1.099", "H -0.030 2.428 1.843", "H 0.549 2.304 -0.599", "H -1.956 1.644 2.066", "H -2.055 0.059 -0.943", "H -1.212 -0.957 -1.702", "H -1.808 3.944 -0.868", "H -2.126 2.457 -0.470", "H -2.273 2.375 -2.621", "H -2.117 0.873 -2.906"], "intermediate 4": ["Si -2.651 -1.758 0.585", "O -1.405 -0.755 0.895", "Ge 0.017 -0.066 -0.377", "Si 0.567 -2.173 -1.367", "O 1.549 0.698 -1.564", "Si 1.543 1.109 -3.136", "Si -1.523 1.674 -0.948", "O 0.831 -0.712 3.524", "O 0.470 0.496 4.232", "O 3.625 0.883 0.047", "O 1.033 0.306 1.107", "O -1.883 0.839 2.991", "H -2.834 -1.965 -0.880", "H -2.457 -3.100 1.203", "H -3.919 -1.194 1.124", "H -0.264 -3.303 -0.875", "H 0.429 -2.088 -2.844", "H 1.990 -2.452 -1.039", "H 2.609 0.387 -3.888", "H 0.242 0.776 -3.785", "H 1.774 2.569 -3.334", "H -1.831 2.422 0.300", "H -1.005 2.629 -1.961", "H -2.783 1.072 -1.457", "H 1.961 0.516 0.873", "H 4.145 0.067 -0.006", "H 2.954 0.813 -0.689", "H -1.989 1.735 2.638", "H 0.944 -0.383 2.581", "H -1.702 0.269 2.191", "H -0.439 0.689 3.862"]}, "run_times": ["search by a learned potential (OrbMol-v2) plus a model of solvation (31 atoms): 707 s on 32 vCPUs (Intel Xeon).", "convergence of saddles, with the descents to their ends, by B3LYP-D4 in C-PCM water, in PySCF, 10 runs (31 atoms): 577 to 2,719 s each on 16 vCPUs (AMD EPYC, Intel Xeon).", "relaxation of the lowest candidates by B3LYP-D4 in C-PCM water, in PySCF, 6 runs (31 atoms): 623 to 1,228 s each on 16 vCPUs (AMD EPYC, Intel Xeon).", "vibrations by B3LYP-D4 in C-PCM water, in PySCF, 11 runs (31 atoms): 871 to 1,434 s each on 32 vCPUs (AMD EPYC, Intel Xeon).", "def2-TZVPD single points in PySCF, in four functionals in SMD water, and in ωB97M-V also in C-PCM and a vacuum, 15 runs (31 atoms): 537 to 1,258 s each on 8 vCPUs (AMD EPYC, Intel Xeon).", "search by a learned potential (OrbMol-v2) plus a model of solvation, 3 runs (12 to 20 atoms): 198 to 329 s each on 16 vCPUs (AMD EPYC, Intel Xeon).", "relaxation of the lowest candidates by B3LYP-D4 in C-PCM water, in PySCF, 2 runs (19 to 20 atoms): 308 to 335 s each on 8 vCPUs (AMD EPYC).", "vibrations by B3LYP-D4 in C-PCM water, in PySCF, 2 runs (19 to 20 atoms): 333 to 484 s each on 16 vCPUs (AMD EPYC, Intel Xeon).", "relaxation of the lowest candidates by B3LYP-D4 in C-PCM water, in PySCF, 3 runs (3 to 12 atoms): 17 to 139 s each on 4 vCPUs (AMD EPYC).", "vibrations by B3LYP-D4 in C-PCM water, in PySCF, 3 runs (3 to 12 atoms): 7 to 170 s each on 4 vCPUs (AMD EPYC).", "search by a learned potential (OrbMol-v2) plus a model of solvation, 2 runs (3 to 4 atoms): 10 to 60 s each on 4 vCPUs (AMD EPYC).", "def2-TZVPD single points in PySCF, in four functionals in SMD water, and in ωB97M-V also in C-PCM and a vacuum, 5 runs (3 to 20 atoms): 18 to 504 s each on 4 vCPUs (AMD EPYC, Intel Xeon)."]}